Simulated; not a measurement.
{"formula": "Ca2MnSbO6", "space_group": "P-1", "property": "Mössbauer parameters", "of": {"nucleus": "121Sb"}, "method": {"name": "r²SCAN", "program": "dft", "known_error": "In our tests its isomer shifts missed 16 measured ones by 0.5 mm/s on average, and its quadrupole couplings missed 83 measured ones of various elements, three of them Sb's, by 10% in the median."}, "notes": ["The parameters are for atoms at rest. Velocities are for the γ ray of 37.13 keV. They are calculated without the U, on the structure and in the magnetic order that r²SCAN+U gave. The coupling is eQVzz, for the ground level's tabulated quadrupole moment Q of −543 mb (Stone, IAEA, INDC(NDS)-0833, 2021). A site's number counts its element's sites in the structure's order.", "The hyperfine field rests on the calculated magnetic order, leaves out its orbital and dipolar parts, and isn't given as a value. At Sb in Pd₂MnSb it was 15% too large (Phys. Rev. C 13, OSTI 7362589).", "The isomer shift is against InSb, from the density at the nucleus by a straight line that is fitted to the measured shifts of 16 sites. In our tests that line put InSb itself at +0.47 mm/s, and not at zero. How well it ranks similar crystals hasn't been tested.", "Spin–orbit coupling is left out, which can move the gradients at and beside Sb. In our tests it moved some heavy elements' by next to nothing, and Bi's in Bi₂Se₃ by over half.", "The gradients are those of the magnetic state, whose order, uneven filling of the orbitals or slight distortion can give a site a gradient or an asymmetry that the structure's symmetry forbids.", "The remaining notes are on the crystal's structure and ground state.", "In our tests on oxides, the gap in r²SCAN with a U missed measured ones by 0.5 eV on average, and was about as often too wide as too narrow.", "r²SCAN+U can choose the wrong magnetic order, or give one to a crystal that really has none.", "With a U, an order of the d orbitals can distort a crystal far more than it really does."], "caution": "The crystal's structure or ground state is in some doubt; see the notes after the results.", "values": {"sites": {"Sb1": {"isomer_shift_mm_per_s": 7.95, "quadrupole_coupling_mm_per_s": 4.56, "Vzz_1e21_V_per_m2": -10.4, "asymmetry": 0.21, "Vzz_axis": "towards a neighbouring O", "contact_hyperfine_field_T": null}, "Sb2": {"isomer_shift_mm_per_s": 7.98, "quadrupole_coupling_mm_per_s": 4.8, "Vzz_1e21_V_per_m2": -11.0, "asymmetry": 0.13, "Vzz_axis": "towards a neighbouring O", "contact_hyperfine_field_T": null}}, "mean_isomer_shift_mm_per_s": 7.96}, "structure": {"cell": {"a": 5.502, "b": 5.645, "c": 7.571, "alpha": 89.55, "beta": 89.61, "gamma": 85.87}, "sites": [["Ca", "2i", 0.0019, 0.5518, 0.2499], ["Ca", "2i", 0.484, 0.0515, 0.2489], ["Mn", "1a", 0, 0, 0], ["Mn", "1h", 0.5, 0.5, 0.5], ["Sb", "1b", 0, 0, 0.5], ["Sb", "1e", 0.5, 0.5, 0], ["O", "2i", 0.0932, 0.0289, 0.7539], ["O", "2i", 0.1835, 0.2775, 0.451], ["O", "2i", 0.2188, 0.3148, 0.0437], ["O", "2i", 0.2967, 0.8024, 0.0467], ["O", "2i", 0.3032, 0.7926, 0.4496], ["O", "2i", 0.4086, 0.5342, 0.7453]], "relaxed_in": "r²SCAN+U (U = 1.7 eV on Mn)", "starting_structure": "a calculated one from the Alexandria database"}, "ground_state": {"method": "r²SCAN+U", "program": "dft", "energy_above_hull_meV_per_atom": 1, "magnetic_order": "ferromagnetic", "kind_of_order_is_decided_in_this_method": false}, "notes_on_the_results": {"notes": ["At Sb1 the calculation gives a contact hyperfine field of +50.3 T, counted as positive along the crystal's net spin moment.", "At Sb2 the calculation gives a contact hyperfine field of +52.6 T, counted as positive along the crystal's net spin moment.", "By Löwdin's projections, Sb1's valence shell holds 0.96 s and 1.81 p electrons, of which the p orbital along the axis of Vzz holds 0.61 electrons, and the two across it 0.60 each on average; Sb2's valence shell holds 0.96 s and 1.81 p electrons, of which the p orbital along the axis of Vzz holds 0.61 electrons, and the two across it 0.60 each on average. These counts move charge from anions to cations, so they compare only between sites with like neighbours, and to about 0.03 electron. In our tests an imbalance of under 0.2 electron followed the gradient poorly. In a few test crystals an s electron was worth about −19 mm/s of shift, and a p electron +1.", "The remaining notes are on the crystal's structure and ground state.", "The crystal's relaxation began in space group P2_1/c with 20 atoms in the primitive cell, and didn't keep that symmetry.", "The magnetic order is undecided, since an order that lay near or below parallel spins in rougher runs has no final run on this structure.", "The gap depends on the magnetic order: on the k-points of the final runs in r²SCAN+U, an order with opposed spins at +1.0 meV per Mn has a gap about 0.5 eV wider than the given order's.", "The electrons with a U may settle in several states, and this is the lowest that a search found in this cell."]}, "run_times": {"this_property": ["r²SCAN single point, 3 runs (40 atoms, spin-polarised): from 44 s (3×3×3 k-mesh) to 2.0 min (90 k-points) on 16 vCPUs (AMD EPYC), summing to 4.8 min.", "r²SCAN single point with electric field gradients (40 atoms, 90 k-points, spin-polarised): 85 s on 16 vCPUs (AMD EPYC).", "Together these used 99 vCPU-minutes."]}}